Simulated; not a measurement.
{"formula": "CsRbSiSe3", "space_group": "C2/m", "property": "effective masses", "method": {"name": "r²SCAN+rVV10 without spin–orbit coupling or phonons, as the bare bands' conductivity masses, averaged over each edge's carriers at 300 K", "program": "The DFT code and BoltzTraP2 26.3.1", "known_error": "In our tests against HSE06 with spin–orbit coupling, r²SCAN's mean masses were 8% off for the electrons of 12 semiconductors and 13% off for the holes of nine, which were mostly too light."}, "notes": ["A carrier's mass is the harmonic mean over directions.", "The distance to the next band is the least at one k-point, among the states within 0.1 eV of the edge.", "Coordinates of k are in the reciprocal axes of the conventional cell.", "The remaining notes are on the crystal's structure and ground state.", "The gap in r²SCAN+rVV10 is typically 20 to 30% too narrow, by our tests."], "caution": "The crystal's structure or ground state is in some doubt; see the notes after the results.", "values": {"electron_mass_mₑ": 1.1, "electron_masses_by_direction_mₑ": {"at 21° from [101]": 0.74, "along b": 1.1, "along [10−1]": 3.0}, "electron_density_of_states_mass_mₑ": 1.3, "effective_density_of_conduction_states_at_300_K_per_cm3": 3.6e+19, "conduction_bottom_at": "zone-boundary point k = (1, 0, −0.5)", "distance_to_the_next_conduction_band_eV": 0.64, "hole_mass_mₑ": 2.1, "hole_masses_by_direction_mₑ": {"along b": 1.6, "normal to the ab plane": 2.0, "along a": 3.1}, "hole_density_of_states_mass_mₑ": 1.9, "effective_density_of_valence_states_at_300_K_per_cm3": 6.8e+19, "valence_top_at": "Γ", "distance_to_the_next_valence_band_eV": 0.08}, "structure": {"cell": {"a": 13.681, "b": 7.24, "c": 9.882, "beta": 122.18}, "sites": [["Cs", "4i", 0.0853, 0, 0.3655], ["Rb", "4i", 0.3047, 0, 0.1829], ["Si", "4i", 0.3884, 0, 0.8232], ["Se", "4g", 0, 0.261, 0], ["Se", "4i", 0.2132, 0, 0.786], ["Se", "4i", 0.3978, 0, 0.6057]], "relaxed_in": "r²SCAN+rVV10", "starting_structure": "a calculated one, made by putting other elements into a structure from the Materials Project or the Crystallography Open Database and relaxing it with the learned potential PET-OMat"}, "ground_state": {"method": "r²SCAN+rVV10", "program": "dft", "energy_above_hull_meV_per_atom": 9, "magnetic_order": "none"}, "notes_on_the_results": {"notes": ["The remaining notes are on the crystal's structure and ground state.", "The crystal lies 9 meV per atom above another structure of this formula, one from OQMD in space group C2/m too but with its atoms arranged differently."]}, "run_times": {"this_property": ["r²SCAN+rVV10 single point with band energies, 5 runs (12 atoms, 30 k-points): from 15 s (bands at 37 k-points) to 76 s (bands at 320 k-points) on 16 vCPUs, summing to 2.6 min.", "BoltzTraP2, band interpolation and Boltzmann transport (12 atoms, 7 bands, 517 irreducible k-points): 7 s on 4 vCPUs (Intel Xeon).", "Together these used 42 vCPU-minutes."]}}